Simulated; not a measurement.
{"formula": "Mn2Fe", "space_group": "P-62m", "property": "electric field gradients and quadrupole couplings", "method": {"name": "r²SCAN", "program": "dft", "known_error": "In our tests on 74 crystals, none a known magnet or with a U, 83 quadrupole couplings lay typically 10% from the measured ones, but small ones can be far off, and in four salts with nearly degenerate d orbitals Fe's Mössbauer splittings were mostly 1.6 to 3 times too large."}, "notes": ["The gradients are for atoms at rest. Vzz is the tensor's principal value of largest size. A coupling is the size of eQVzz/h, for the isotope's tabulated quadrupole moment Q (Stone, IAEA, INDC(NDS)-0833, 2021). A site's number counts its element's sites in the structure's order.", "The gradients are those of the magnetic state, whose order, uneven filling of the orbitals or slight distortion can give a site a gradient or an asymmetry that the structure's symmetry forbids. Where it makes a site's atoms differ, the largest is given. An NQR line leaves out the hyperfine field of that order, which would split it.", "The remaining notes are on the crystal's structure and ground state.", "r²SCAN puts the magnetic metals Cr, Fe and Co too low in energy beside many of their compounds, so one that has been made can seem unstable, most of all where that element is among its competing phases.", "r²SCAN can give a metal moments that are too large, or that the real one lacks, and can choose the wrong order.", "r²SCAN's large moments on Mn made several metals' volumes over 5% too large in our tests."], "caution": "Some of these results are doubtful; see the notes after them.", "values": {"sites": {"Mn1": {"Vzz_1e21_V_per_m2": -1.37, "asymmetry": 0.34, "Vzz_axis": "at right angles to c", "isotope": "55Mn", "quadrupole_coupling_size_MHz": 10.9, "highest_NQR_line_MHz": 3.2}, "Mn2": {"Vzz_1e21_V_per_m2": 1.67, "asymmetry": 0.68, "Vzz_axis": "along c (towards a neighbouring Mn)", "isotope": "55Mn", "quadrupole_coupling_size_MHz": 13.3, "highest_NQR_line_MHz": 3.71}, "Fe1": {"Vzz_1e21_V_per_m2": 2.94, "asymmetry": 0.0}, "Fe2": {"Vzz_1e21_V_per_m2": 1.28, "asymmetry": 0.0}}}, "structure": {"cell": {"a": 7.42, "c": 2.626}, "sites": [["Mn", "3f", 0.3554, 0, 0], ["Mn", "3g", 0.6901, 0, 0.5], ["Fe", "1a", 0, 0, 0], ["Fe", "2d", "1/3", "2/3", 0.5]], "relaxed_in": "r²SCAN", "starting_structure": "a calculated one from the Alexandria database"}, "ground_state": {"method": "r²SCAN", "program": "dft", "energy_above_hull_meV_per_atom": 151, "magnetic_order": "ferromagnetic"}, "notes_on_the_results": {"notes": ["By Löwdin's projections, Mn1's d orbitals hold 5.71 electrons, and dxy + dx²−y² − (dxz + dyz)/2 − dz² is −0.03, with z along the axis of Vzz; Mn2's d orbitals hold 5.74 electrons, and dxy + dx²−y² − (dxz + dyz)/2 − dz² is +0.04, with z along the axis of Vzz. These counts move charge from anions to cations, so they compare only between sites with like neighbours, and to about 0.03 electron. A positive imbalance makes Vzz more positive, but uneven p orbitals, which aren't counted, often outweigh it.", "At Fe1 and Fe2, a coarser mesh of k-points may change the gradient by up to a quarter, or by 0.04 × 10²¹ V/m² where it is small.", "The remaining notes are on the crystal's structure and ground state.", "Another structure of this formula, one from Alexandria in space group I4/mmm, lies 100 meV per atom below the crystal."]}, "run_times": {"this_property": ["r²SCAN single point with electric field gradients, 2 runs (9 atoms, spin-polarised): 85 s (1,944 k-points) and 3.3 min (3,751 k-points) on 16 vCPUs.", "r²SCAN single point (9 atoms, 931 k-points, spin-polarised): 4.3 min on 4 vCPUs (Intel Xeon).", "Together these used 92 vCPU-minutes."]}}